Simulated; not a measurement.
{"material": "amorphous Si₈₇Al₁₃ oxynitride with 76% N", "nominal_atomic_percent": {"Al": 5.41, "N": 44.36, "O": 14.01, "Si": 36.22}, "how_its_cells_were_made": "The learned potential PET-MAD-S 1.6 cooled 6 melts of about 102 atoms (starting temperature 3700 to 4200 K) at 82 to 92 K/ps, with its pressure corrected to DFT's, to 45% of their starting temperature, and then to 300 K in a few ps. VASP, in r²SCAN+rVV10 without spin, then relaxed each glass's atoms and volume at 0 K. Springs kept the hot anions from pairing. So fast a quench leaves more disorder than a real glass has, and the composition may really crystallise or unmix.", "cell": "Number 4 of 6. One cell's values scatter about the glass's.", "atoms_in_the_cell": {"Al": 5, "N": 45, "O": 14, "Si": 37}, "structure": {"method": "A learned potential's quench, last relaxed in r²SCAN+rVV10 by our DFT code.", "cubic_cell_side_angstrom": 10.309, "positions_angstrom": {"Al": [[6.19, 5.84, 7.68], [0.17, 4.87, 7.12], [5.55, 0.44, 0.3], [2.89, 1.32, 9.12], [2.6, 8.38, 6.79]], "N": [[8.47, 3.25, 5.25], [5.26, 5.21, 3.98], [8.62, 1.92, 3.18], [3.63, 7.88, 0.13], [8.56, 8.13, 5.49], [0.97, 2.48, 2.52], [8.96, 0.38, 5.34], [5.62, 8.3, 4.21], [3.12, 7.0, 5.6], [6.58, 6.45, 1.42], [6.61, 4.48, 6.54], [9.42, 5.96, 10.27], [7.75, 6.41, 4.03], [9.5, 0.53, 1.1], [2.51, 1.86, 7.15], [10.27, 0.67, 7.69], [10.07, 8.68, 9.35], [5.07, 1.97, 9.0], [10.11, 5.37, 2.75], [2.32, 9.73, 8.65], [6.85, 1.49, 1.19], [3.39, 9.53, 5.66], [3.27, 1.71, 4.44], [6.33, 7.46, 6.82], [7.38, 7.63, 9.34], [7.75, 9.7, 3.16], [2.37, 4.83, 3.75], [5.92, 3.91, 0.41], [3.17, 3.68, 8.98], [7.53, 1.73, 7.44], [5.94, 2.63, 4.46], [5.15, 5.43, 9.05], [1.9, 4.75, 6.66], [0.71, 2.02, 5.11], [0.18, 6.11, 5.37], [10.21, 8.24, 3.52], [3.99, 5.65, 1.55], [2.99, 8.12, 3.02], [7.35, 4.08, 2.55], [6.1, 9.18, 1.2], [0.81, 8.46, 6.84], [1.36, 4.54, 1.0], [9.02, 3.14, 0.45], [1.36, 2.07, 10.07], [1.37, 9.42, 1.1]], "O": [[8.79, 8.25, 1.12], [1.36, 10.3, 3.58], [0.53, 4.42, 8.93], [10.02, 3.13, 7.13], [8.11, 9.43, 7.59], [8.3, 4.35, 8.31], [3.73, 0.37, 0.22], [9.44, 6.59, 7.69], [5.92, 9.92, 8.57], [1.42, 7.0, 1.46], [5.1, 0.44, 3.03], [5.05, 1.04, 6.48], [4.21, 3.79, 6.23], [4.16, 3.1, 2.48]], "Si": [[1.72, 3.71, 9.9], [3.12, 7.15, 1.51], [3.54, 0.87, 5.91], [7.49, 3.02, 3.85], [9.55, 6.55, 3.88], [1.68, 1.55, 3.81], [6.93, 7.53, 5.16], [0.77, 1.9, 6.81], [6.81, 8.59, 8.04], [1.42, 8.88, 2.78], [6.07, 9.41, 2.92], [8.11, 0.72, 2.08], [1.13, 4.19, 2.69], [2.05, 5.72, 5.25], [9.1, 7.28, 9.23], [5.51, 4.08, 5.31], [10.03, 9.31, 0.63], [7.29, 3.14, 1.09], [7.16, 7.93, 0.77], [2.77, 9.27, 10.3], [9.29, 4.36, 9.63], [6.72, 5.6, 2.94], [8.99, 9.3, 4.31], [4.93, 3.66, 9.36], [0.68, 9.5, 8.17], [3.83, 8.23, 4.56], [9.39, 1.9, 4.69], [9.91, 7.47, 6.31], [3.94, 4.69, 2.96], [8.69, 0.5, 7.02], [7.91, 3.39, 6.9], [4.68, 1.94, 3.53], [2.97, 3.62, 7.22], [5.94, 1.17, 7.82], [0.31, 5.88, 1.19], [0.1, 2.01, 0.96], [5.39, 5.59, 0.47]]}}, "density": {"method": "The volume that VASP's r²SCAN+rVV10 gave after the learned potential's quench.", "known_error": "It was 4% from the measured density (root mean square) in 45 oxide glasses and dense films.", "g_per_cm3": 3.07}, "thermal_conductivity": {"method": "Calculated by the harmonic theory of Allen and Feldman, in r²SCAN+rVV10 without spin, by our plane-wave PAW DFT code. That relaxed the cell's atoms again at its volume, to 0.003 eV/Å, and found its force constants by perturbation theory, at 500 eV and Γ. They were interpolated to 4×4×4 wavevectors, with the long-ranged forces of the Born charges. A mode's diffusivity sums its couplings to the others by the heat flux, and we gave that sum's delta function a Gaussian's standard deviation of 1.8 meV, which is four spacings of the lower half of the modes. The modes have Bose–Einstein statistics, and the structure is frozen at every temperature. Anharmonicity, the long free paths of sound waves, any electrons' heat and a film's interfaces are left out.", "known_error": "It usually reads low, and it failed its check on films. For about 55 bulk oxide glasses at room temperature, it gave a median 0.8 of the measured value, and 0.65 to 1.1 for eight in ten. About a quarter of those were measured as diffusivities, which we multiplied by our own heat capacities. For 19 oxide and nitride films the median was 0.8 too, but that range was 0.5 to 1.6, and it predicted the changes between one laboratory's films no better than assuming none. In–Zn and In–Ga–Zn oxides read 0.45 to 0.75, and no oxide of Hf or Zr could be checked. Other temperatures are nearly unchecked, and the cold values can be much lower still, as Si₃N₄'s was at 100 K.", "cautions": ["Some of these results are doubtful; see the notes after them."], "at_300_k_w_per_m_k": 1.43, "along_x_y_and_z_at_300_k_w_per_m_k": [1.36, 1.49, 1.43], "by_temperature_w_per_m_k": {"100 K": 0.504, "150 K": 0.831, "200 K": 1.09, "250 K": 1.28, "300 K": 1.43, "400 K": 1.63, "500 K": 1.75, "600 K": 1.82}, "notes_on_the_results": {"cautions": ["In this cell, halving or doubling the Gaussian changes the value at 100 K by 12%."]}}, "dielectric_response": {"method": "Perturbation theory in r²SCAN+rVV10 by our DFT code, on a shifted 2×2×2 mesh, with the ions' part from the harmonic modes at Γ. One soft mode can dominate that part in a cell.", "known_error": "These weren't themselves checked against measurements. In 356 oxide cells both constants were a median 2% above those of a method in VASP, whose static constant erred by about 25% against measured oxides. That one was 1.6 to 1.8 times too high for five of nine films with much La or Zr, and only 0.4 to 0.6 of the four highest measured constants, those of Nb₂O₅, SrTa₂O₆, LaLuO₃ and a bismuth borate.", "electronic_dielectric_constant": 3.86, "static_dielectric_constant": 9.37, "mean_born_charges_e": {"Al": 2.95, "N": -2.39, "O": -2.11, "Si": 3.31}}, "run_times": ["r²SCAN+rVV10 relaxation, perturbation theory with a field and Allen–Feldman sums in our DFT code (101 atoms): 386 s on 16 vCPUs (AMD EPYC)."]}